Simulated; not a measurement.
{"formula": "Y5BTe4", "space_group": "I4", "property": "band gap", "method": {"name": "HSE06, without phonons or spin–orbit coupling, but for the values that name the coupling", "program": "dft", "known_error": "In our tests HSE06 closed several narrow gaps, of up to 0.3 eV, and an optical one of 0.75 eV. A zero can also be false where the real crystal has a lower symmetry."}, "notes": ["The calculation keeps the crystal's symmetry, so it could miss a gap that needs orbitals or charges to order, or atoms to pair."], "values": {"band_gap_eV": 0.0, "band_gap_with_spin_orbit_eV": 0.0}, "structure": {"cell": {"a": 9.532, "c": 6.008}, "sites": [["Y", "2a", 0, 0, 0], ["Y", "8c", 0.0915, 0.254, 0.4794], ["B", "2a", 0, 0, 0.4656], ["Te", "8c", 0.0877, 0.3083, 0.9797]], "relaxed_in": "r²SCAN+rVV10", "starting_structure": "a calculated one from the Alexandria database"}, "ground_state": {"method": "r²SCAN+rVV10", "program": "dft", "energy_above_hull_meV_per_atom": 37, "band_gap_eV": 0.0, "band_gap_with_spin_orbit_eV": 0.0, "magnetic_order": "none"}, "notes_on_the_results": {"notes": ["When HSE06 is made self-consistent with spin–orbit coupling, there is still no gap."]}, "run_times": {"this_property": ["HSE06 single point with band energies (10 atoms, 81 k-points, bands at 8 k-points): 43 s on 16 vCPUs (AMD EPYC).", "r²SCAN+SOC single point with band energies (10 atoms, 96 k-points, with a search for the band edges over many further k-points): 24 s on 16 vCPUs (AMD EPYC).", "HSE06+SOC single point with band energies (10 atoms, 81 k-points, bands at 3 k-points): 3.0 min on 32 vCPUs (AMD EPYC).", "r²SCAN single point, 2 runs (10 atoms): 8 s (32 k-points) and 23 s (320 k-points) on 4 vCPUs (AMD EPYC).", "r²SCAN single point with band energies (10 atoms, 160 k-points, bands at 112 k-points): 14 s on 16 vCPUs (AMD EPYC).", "Together these used 2.0 vCPU-hours."]}}